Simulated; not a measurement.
{"formula": "BaMgAu2In", "space_group": "I-4m2", "property": "electric field gradients and quadrupole couplings", "method": {"name": "r²SCAN", "program": "dft", "known_error": "These runs use's own PAW data, which differ from the ground state's."}, "notes": ["The gradients are for atoms at rest. Vzz is the tensor's principal value of largest size. A coupling is the size of eQVzz/h, for the isotope's tabulated quadrupole moment Q (Stone, IAEA, INDC(NDS)-0833, 2021).", "Spin–orbit coupling is left out, which can move the gradients at and beside Au and In. In our tests it moved some heavy elements' by next to nothing, and Bi's in Bi₂Se₃ by over half."], "caution": "Some of these results are doubtful; see the notes after them.", "values": {"sites": {"Ba": {"Vzz_1e21_V_per_m2": 5.09, "asymmetry": 0.0, "isotope": "137Ba", "quadrupole_coupling_size_MHz": 29.1, "highest_NQR_line_MHz": 14.5}, "Mg": {"Vzz_1e21_V_per_m2": 0.35, "asymmetry": 0.0, "isotope": "25Mg", "quadrupole_coupling_size_MHz": 1.66, "highest_NQR_line_MHz": 0.499}, "Au": {"Vzz_1e21_V_per_m2": 18.7, "asymmetry": 0.56, "Vzz_axis": "at right angles to c", "isotope": "197Au", "quadrupole_coupling_size_MHz": 248, "highest_NQR_line_MHz": 130}, "In": {"Vzz_1e21_V_per_m2": -3.87, "asymmetry": 0.0, "isotope": "115In", "quadrupole_coupling_size_MHz": 72.2, "highest_NQR_line_MHz": 12.0}}}, "structure": {"cell": {"a": 4.536, "c": 12.483}, "sites": [["Ba", "2a", 0, 0, 0], ["Mg", "2c", 0, 0.5, 0.25], ["Au", "4e", 0, 0, 0.384], ["In", "2d", 0, 0.5, 0.75]], "relaxed_in": "r²SCAN", "starting_structure": "a calculated one from the Alexandria database"}, "ground_state": {"method": "r²SCAN", "program": "dft", "energy_above_hull_meV_per_atom": 22, "magnetic_order": "none"}, "notes_on_the_results": {"notes": ["By Löwdin's projections in the DFT code, Au's d orbitals hold 9.71 electrons, and dxy + dx²−y² − (dxz + dyz)/2 − dz² is −0.02, with z along the axis of Vzz. These counts move charge from anions to cations, so they compare only between sites with like neighbours, and to about 0.03 electron. A positive imbalance makes Vzz more positive, but uneven p orbitals, which aren't counted, often outweigh it.", "The gradient at Au is less sure than the known error says. Those of linear gold(I) were 11 to 38% too small, and those of square-planar gold(III) up to 1.9 mm/s off, most of all where the measured one is near zero.", "At Ba, Mg and In, a coarser mesh of k-points may change the gradient by up to a quarter, or by 0.04 × 10²¹ V/m² where it is small."]}, "run_times": {"this_property": ["r²SCAN single point with electric field gradients (5 atoms, 3,087 k-points): 96 s on 4 vCPUs (Intel Xeon).", "r²SCAN single point with electric field gradients on a coarser k-mesh as a check (5 atoms, 1,600 k-points): 31 s on 4 vCPUs (Intel Xeon).", "r²SCAN single point (5 atoms, 800 k-points): 21 s on 4 vCPUs (AMD EPYC).", "Together these used 9.9 vCPU-minutes."]}}